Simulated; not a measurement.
{"formula": "SiO2", "space_group": "C2/c", "property": "band gap", "method": {"name": "HSE06, without phonons or spin–orbit coupling, but for the values that name the coupling", "program": "dft"}, "notes": ["Coordinates of k are in the reciprocal axes of the conventional cell."], "caution": "The crystal's structure or ground state is in some doubt; see the notes after the results.", "values": {"band_gap_eV": 7.48, "gap_type": "indirect", "valence_top_at": "zone-boundary point k = (1, 0, 0)", "conduction_bottom_at": "Γ", "least_direct_gap_eV": 7.69, "least_direct_gap_at": "Γ", "band_gap_with_spin_orbit_eV": 7.48}, "measured": ["Measured on SiO2 (amorphous, fused silica): band gap 8.9 eV.", "Measured on SiO2 (phase not stated): band gap 9.0 eV (300 K).", "Measured on SiO2 (hexagonal, P3121): band gap 8.9 eV (direct).", "Measured on SiO2 (P42/mnm): optical gap 8.75 eV (single crystal, 290 K, optical absorption threshold)."], "structure": {"cell": {"a": 13.871, "b": 4.958, "c": 17.311, "beta": 106.3}, "sites": [["Si", "8f", 0.0203, 0.086, 0.0922], ["Si", "8f", 0.0572, 0.4323, 0.8391], ["Si", "8f", 0.2407, 0.2089, 0.1956], ["O", "4a", 0, 0, 0], ["O", "4e", 0, 0.4567, 0.25], ["O", "8f", 0.0005, 0.1658, 0.6446], ["O", "8f", 0.0537, 0.3337, 0.4031], ["O", "8f", 0.1351, 0.1811, 0.1277], ["O", "8f", 0.1724, 0.3631, 0.846], ["O", "8f", 0.2456, 0.0155, 0.2717]], "relaxed_in": "r²SCAN", "starting_structure": "a calculated one from the Materials Project"}, "ground_state": {"method": "r²SCAN", "program": "dft", "energy_above_hull_meV_per_atom": 12, "band_gap_eV": 6.4, "magnetic_order": "none"}, "notes_on_the_results": {"notes": ["Spin–orbit coupling doesn't change the gap in r²SCAN on this structure, and so is taken not to change HSE06's.", "The remaining notes are on the crystal's structure and ground state.", "The crystal's relaxation began in space group P2_1/c with 72 atoms in the primitive cell, and ended within 0.03 Å of the higher symmetry of space group C2/c.", "The crystal lies 12 meV per atom above another structure of this formula, a measured one (COD 9005017) in space group P3_221."], "on_the_method": {"known_error": "In our tests on 19 crystals other than halides to which it gave over 6 eV, HSE06 missed the measured gap, mostly an edge of absorption, by 0.65 eV on average, and was usually too narrow."}}, "run_times": {"this_property": ["HSE06 single point with band energies (36 atoms, 12 k-points, bands at 3 k-points): 23 s on 16 vCPUs (AMD EPYC).", "r²SCAN+SOC single point with band energies (36 atoms, 25 k-points, with a search for the band edges over many further k-points): 24 s on 16 vCPUs (AMD EPYC).", "Together these used 13 vCPU-minutes.", "Of these, the runs added for a study of the band edges with spin–orbit coupling (methods run: r²SCAN+SOC) used 6.4 vCPU-minutes.", "A calculation may also rest on runs that weren't added for it."]}}